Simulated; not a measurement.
{"formula": "NaCmCl4", "space_group": "P-1", "property": "electric field gradients and quadrupole couplings", "method": {"name": "r²SCAN+rVV10", "program": "dft", "known_error": "In our tests on 74 crystals, none a known magnet or with a U, 83 quadrupole couplings lay typically 10% from the measured ones, but small ones can be far off, and in four salts with nearly degenerate d orbitals Fe's Mössbauer splittings were mostly 1.6 to 3 times too large."}, "notes": ["The gradients are for atoms at rest. Vzz is the tensor's principal value of largest size. A coupling is the size of eQVzz/h, for the isotope's tabulated quadrupole moment Q (Stone, IAEA, INDC(NDS)-0833, 2021). A site's number counts its element's sites in the structure's order.", "Spin–orbit coupling is left out, which can move the gradients at and beside Cm. In our tests it moved some heavy elements' by next to nothing, and Bi's in Bi₂Se₃ by over half.", "The gradients are those of the magnetic state, whose order, uneven filling of the orbitals or slight distortion can give a site a gradient or an asymmetry that the structure's symmetry forbids. Where it makes a site's atoms differ, the largest is given. An NQR line leaves out the hyperfine field of that order, which would split it.", "The remaining notes are on the crystal's structure and ground state.", "Nearly all the compounds of Cm from which the hull is built are copies of like elements' compounds, so a missing competing phase is likelier than usual.", "The gap of a halide in r²SCAN+rVV10 is typically 25 to 35% too narrow, by our tests.", "With spin–orbit coupling a gap in r²SCAN+rVV10 is usually too narrow, so it needn't be nearer the real one than the gap without.", "r²SCAN+rVV10 can choose the wrong magnetic order, or give one to a crystal that really has none."], "caution": "Some of these results are doubtful; see the notes after them.", "values": {"sites": {"Na": {"Vzz_1e21_V_per_m2": -0.23, "asymmetry": 0.6, "isotope": "23Na", "quadrupole_coupling_size_MHz": 0.571, "highest_NQR_line_MHz": 0.302}, "Cm": {"Vzz_1e21_V_per_m2": null}, "Cl1": {"Vzz_1e21_V_per_m2": -4.94, "asymmetry": 0.11, "Vzz_axis": "at 86° to its shortest bond (to Cm)", "isotope": "35Cl", "quadrupole_coupling_size_MHz": 9.76, "highest_NQR_line_MHz": 4.89}, "Cl2": {"Vzz_1e21_V_per_m2": -3.41, "asymmetry": 0.92, "Vzz_axis": "at 86° to its shortest bond (to Cm)", "isotope": "35Cl", "quadrupole_coupling_size_MHz": 6.73, "highest_NQR_line_MHz": 3.81}, "Cl3": {"Vzz_1e21_V_per_m2": 4.08, "asymmetry": 0.32, "Vzz_axis": "towards a neighbouring Cm", "isotope": "35Cl", "quadrupole_coupling_size_MHz": 8.06, "highest_NQR_line_MHz": 4.1}, "Cl4": {"Vzz_1e21_V_per_m2": -5.13, "asymmetry": 0.38, "Vzz_axis": "at 89° to its shortest bond (to Cm)", "isotope": "35Cl", "quadrupole_coupling_size_MHz": 10.1, "highest_NQR_line_MHz": 5.19}}}, "structure": {"cell": {"a": 6.562, "b": 6.73, "c": 6.97, "alpha": 89.91, "beta": 88.68, "gamma": 80.56}, "sites": [["Na", "2i", 0.2235, 0.1895, 0.0436], ["Cm", "2i", 0.2118, 0.7026, 0.4423], ["Cl", "2i", 0.0603, 0.4963, 0.7534], ["Cl", "2i", 0.0833, 0.9947, 0.7215], ["Cl", "2i", 0.4011, 0.7844, 0.1209], ["Cl", "2i", 0.4176, 0.3012, 0.3845]], "relaxed_in": "r²SCAN+rVV10", "starting_structure": "a guess, made by putting other elements into another crystal's structure, with its cell estimated from like compounds, by learned potentials and a fit to DFT's volumes"}, "ground_state": {"method": "r²SCAN+rVV10", "program": "dft", "energy_above_hull_meV_per_atom": 23, "magnetic_order": "antiferromagnetic"}, "notes_on_the_results": {"notes": ["In 10²¹ V/m², Vzz comes out as −15.7 (asymmetry 0.76) at Cm. That isn't given as a value, since the f shell may be partly filled, and this calculation can't be relied on for which of its orbitals are filled.", "By Löwdin's projections, Cl1's p orbital along the axis of Vzz holds 1.89 electrons, and the two across it 1.80 each on average; Cl3's p orbital along the axis of Vzz holds 1.79 electrons, and the two across it 1.88 each on average; Cl4's p orbital along the axis of Vzz holds 1.88 electrons, and the two across it 1.79 each on average. These counts move charge from anions to cations, so they compare only between sites with like neighbours, and to about 0.03 electron. In our tests an imbalance of under 0.2 electron followed the gradient poorly.", "Where the asymmetry is near 1, Vzz's sign and axis say little."]}, "run_times": {"this_property": ["r²SCAN+rVV10 single point with electric field gradients (12 atoms, 144 k-points, spin-polarised): 71 s on 16 vCPUs (Intel Xeon).", "r²SCAN+rVV10 single point (12 atoms, 144 k-points, spin-polarised): 87 s on 16 vCPUs (Intel Xeon).", "Together these used 42 vCPU-minutes."]}}